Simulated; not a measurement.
{"formula": "Ba8IrAg2", "space_group": "C2/m", "property": "Mössbauer parameters", "of": {"nucleus": "193Ir"}, "method": {"name": "r²SCAN+rVV10", "program": "dft", "known_error": "These runs use the DFT code's usual PAW data, as the ground state did."}, "notes": ["The hyperfine field rests on the calculated magnetic order, leaves out its orbital and dipolar parts, which can be as large, and isn't given as a value. It has hardly been tested at this nucleus, and may be several times off.", "Spin–orbit coupling is left out, which can move the gradients at and beside Ir. In our tests it moved some heavy elements' by next to nothing, and Bi's in Bi₂Se₃ by over half.", "The gradients are those of the magnetic state, whose order, uneven filling of the orbitals or slight distortion can give a site a gradient or an asymmetry that the structure's symmetry forbids.", "The remaining notes are on the crystal's structure and ground state.", "r²SCAN+rVV10 can give a metal moments that are too large, or that the real one lacks, and can choose the wrong order."], "caution": "The crystal's structure or ground state is in some doubt; see the notes after the results.", "structure": {"cell": {"a": 15.195, "b": 8.387, "c": 8.605, "beta": 90.89}, "sites": [["Ba", "4i", 0.1934, 0, 0.8984], ["Ba", "4i", 0.2953, 0, 0.4086], ["Ba", "8j", 0.0384, 0.2459, 0.2403], ["Ir", "2a", 0, 0, 0], ["Ag", "4i", 0.0918, 0, 0.5442]], "relaxed_in": "r²SCAN+rVV10", "starting_structure": "a calculated one from the Alexandria database"}, "values": {"sites": {"Ir": {"isomer_shift_mm_per_s": 3.37, "quadrupole_splitting_mm_per_s": -0.76, "Vzz_1e21_V_per_m2": -4.65, "asymmetry": 0.61, "Vzz_axis": "at 70° to its shortest bond (to Ba)", "contact_hyperfine_field_T": null}}}, "ground_state": {"method": "r²SCAN+rVV10", "program": "dft", "energy_above_hull_meV_per_atom": 52, "magnetic_order": "ferromagnetic", "kind_of_order_is_decided_in_this_method": false}, "notes_on_the_results": {"notes": ["The parameters are for atoms at rest. Velocities are for the γ ray of 73 keV. The splitting has the sign of eQVzz, for the ground level's tabulated quadrupole moment Q of +751 mb (Stone, IAEA, INDC(NDS)-0833, 2021).", "At Ir the calculation gives a contact hyperfine field of +32.6 T, counted as positive along the crystal's net spin moment.", "By Löwdin's projections in the DFT code, Ir's d orbitals hold 8.30 electrons, and dxy + dx²−y² − (dxz + dyz)/2 − dz² is 0.00, with z along the axis of Vzz. These counts move charge from anions to cations, so they compare only between sites with like neighbours, and to about 0.03 electron. A positive imbalance makes Vzz more positive, but uneven p orbitals, which aren't counted, often outweigh it.", "The isomer shift is against Ir metal, from the density at the nucleus by a straight line that is fitted to the measured shifts of 7 sites. So few sites make the known error itself unsure, and five of them are complex ions, which we calculated in salts of our own choice.", "The remaining notes are on the crystal's structure and ground state.", "The magnetic order is undecided, since no order with opposed spins was tried."]}, "run_times": {"this_property": ["r²SCAN+rVV10 single point with electric field gradients (11 atoms, 384 k-points, spin-polarised): 6.4 min on 16 vCPUs (Intel Xeon).", "r²SCAN+rVV10 single point with electric field gradients on a coarser k-mesh as a check (11 atoms, 180 k-points, spin-polarised): 2.5 min on 16 vCPUs (Intel Xeon).", "r²SCAN+rVV10 single point (11 atoms, 180 k-points, spin-polarised): 2.3 min on 16 vCPUs (AMD EPYC).", "Together these used 3.0 vCPU-hours."]}}